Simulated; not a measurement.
{"formula": "CrAu5", "space_group": "Cmmm", "property": "altermagnetism and spin splitting", "method": {"name": "r²SCAN", "program": "dft", "known_error": "Its classing of a given order agreed with a second analysis for all 137 antiferromagnets in our tests, so it is as sure as the calculated order and structure."}, "notes": ["The values leave out spin–orbit coupling.", "The remaining notes are on the crystal's structure and ground state.", "r²SCAN puts the magnetic metals Cr, Fe and Co too low in energy beside many of their compounds, so one that has been made can seem unstable, most of all where that element is among its competing phases.", "r²SCAN can give a metal moments that are too large, or that the real one lacks, and can choose the wrong order."], "structure": {"cell": {"a": 4.147, "b": 12.376, "c": 4.02}, "sites": [["Cr", "2a", 0, 0, 0], ["Au", "2c", 0.5, 0, 0.5], ["Au", "4i", 0, 0.3366, 0], ["Au", "4j", 0, 0.1636, 0.5]], "relaxed_in": "r²SCAN", "starting_structure": "a calculated one from the Alexandria database"}, "values": {"is_altermagnet": false, "largest_spin_moment_within_a_sphere_μB": 3.83}, "ground_state": {"method": "r²SCAN", "program": "dft", "energy_above_hull_meV_per_atom": 10, "magnetic_order": "antiferromagnetic"}, "notes_on_the_results": {"notes": ["In the calculated order, spins are parallel out to 5.78 Å, and opposed in all of the Cr–Cr pairs at 6.53 Å and in all at 7.66 Å. The real crystal's pattern can be another.", "It isn't an altermagnet, since a translation takes one spin's atoms to the other's, which makes the two spins' bands the same at every k-point. None of the orders that were searched is one."]}}